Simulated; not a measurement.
{"material": "amorphous Si₅₃La₄₇ oxynitride with 5% N", "family": "silicate, aluminate and oxynitride glasses", "design": {"Al": 0, "Mg": 0, "Sr": 0, "La": 47, "Y": 0, "Sc": 0, "Ta": 0, "Ti": 0, "nitrogen": 5}, "nominal_atomic_percent": {"Si": 19.47, "La": 17.27, "O": 60.1, "N": 3.16}, "method": "A learned potential (a NEP fitted to r²SCAN) cooled 16 melts of about 401 atoms from 3745 K at 7 K/ps in LAMMPS. Anions were kept from pairing in the melts, and any percentage of N in the name is of the anions. The densities and neighbours are the potential's, at 300 K, over the 16 that stayed amorphous. The mean coordination counts the anions around a cation, which lie within 3.2 Å of La and 2.1 Å of Si, or 0.1 Å more for nitrogen. The neighbours are counted in the same way. The rest are means over small cells, which the potential quenched faster. r²SCAN in the DFT code relaxed the atoms without spin, in a cell whose volume the potential had set, and HSE06 was run on the result. A gap lies between a cell's highest filled and lowest empty levels at Γ, so tail and defect states count. The formation energy is from the elements' crystals and O₂ and N₂ molecules, with no correction. The quench is many orders of magnitude faster than any real melt's, and the glass has no hydrogen or pores, so a deposited film may be denser or lighter. This composition may crystallise, unmix or lose nitrogen when it is really melted.", "check_against_measurements": {"summary": "This method's density was compared with 56 measurements on bulk silicate, aluminate and oxynitride glasses, of which 23 were new after the potential's last refit. It was 4% low on average and 11% low at worst, in the only glass with Ta, and a change between two glasses was off by 3.7% (root mean square). Only one glass had Ti, and every one with nitrogen also had Mg, Sr, Sc, Y or La. The number density is the same quantity over the known mean mass, so it has the same errors. No deposited film was compared, and nor was any gap, formation energy or coordination number.", "properties": {"density": {"bar": "met", "least_change_taken_as_resolved": "8%"}, "number density": {"bar": "met", "least_change_taken_as_resolved": "8%"}}}, "density_g_per_cm3": {"mean": 4.469, "standard_error": 0.009}, "atoms_per_nm3": {"mean": 68.109, "standard_error": 0.136}, "mean_coordination": {"mean": 5.547, "standard_error": 0.011}, "formation_energy_ev_per_atom": {"mean": -3.228, "standard_error": 0.016}, "r2scan_gap_ev": {"mean": 4.154, "standard_error": 0.066}, "hse06_gap_ev": {"mean": 5.321, "standard_error": 0.067}, "each_glass_density_g_per_cm3": [4.479, 4.48, 4.461, 4.523, 4.443, 4.452, 4.497, 4.409, 4.447, 4.491, 4.43, 4.527, 4.496, 4.494, 4.418, 4.457], "neighbours": {"La": {"O": {"number": 7.006, "distance_angstrom": 2.574}, "N": {"number": 0.284, "distance_angstrom": 2.695}}, "Si": {"O": {"number": 3.658, "distance_angstrom": 1.64}, "N": {"number": 0.342, "distance_angstrom": 1.701}}}, "small_cells": {"asked": 6, "relaxed": 6, "with_hse06": 6, "whose_relaxation_ended_early": 0, "with_crystalline_order": 0}, "run_times": ["a learned potential's quench at 7 K/ps in LAMMPS, 4 melts to a run, 4 runs (400 to 403 atoms): 3,907 to 4,088 s each on 4 vCPUs (AMD EPYC).", "a learned potential's quench of 6 small cells in LAMMPS (79 atoms): 261 s on 4 vCPUs (AMD EPYC).", "r²SCAN relaxation, 6 runs (79 to 84 atoms): 38 to 123 s each on 16 vCPUs (AMD EPYC, Intel Xeon).", "r²SCAN single point, 6 runs (79 to 84 atoms): 5 to 15 s each on 16 vCPUs (AMD EPYC, Intel Xeon).", "HSE06 single point, 6 runs (79 to 84 atoms): 15 to 47 s each on 16 vCPUs (AMD EPYC, Intel Xeon)."]}